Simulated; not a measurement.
{"formula": "K2Sn2S5", "space_group": "C2/c", "property": "band gap under pressure", "method": {"name": "r²SCAN+rVV10, from cells of slightly less and more volume with the shape and atoms relaxed, at 0 K", "program": "dft", "known_error": "In our tests of r²SCAN on nine mostly stiff crystals without moments, the gap's dE/d ln V was on average 1.0 eV from the measured one and its dE/dP 7 meV per GPa, though a soft crystal's error per GPa can be many times that."}, "notes": ["The slopes leave out spin–orbit coupling, which can change them.", "The remaining notes are on the crystal's structure and ground state.", "The gap in r²SCAN+rVV10 is typically 20 to 30% too narrow, by our tests."], "caution": "Some of these results are doubtful; see the notes after them.", "structure": {"cell": {"a": 11.04, "b": 7.705, "c": 11.628, "beta": 108.19}, "sites": [["K", "8f", 0.2219, 0.1653, 0.3177], ["Sn", "8f", 0.0934, 0.3419, 0.9416], ["S", "4e", 0, 0.8236, 0.25], ["S", "8f", 0.02, 0.3677, 0.1191], ["S", "8f", 0.1965, 0.0476, 0.0396]], "relaxed_in": "r²SCAN+rVV10", "starting_structure": "a calculated one from the Materials Project"}, "values": {"gap_slope_with_pressure_meV_per_GPa": null, "gap_slope_with_log_volume_eV": null, "least_direct_gap_slope_with_log_volume_eV": null, "hydrostatic_bulk_modulus_GPa": 29.6}, "ground_state": {"method": "r²SCAN+rVV10", "program": "dft", "energy_above_hull_meV_per_atom": 0, "band_gap_eV": 1.88, "band_gap_with_spin_orbit_eV": 1.89, "magnetic_order": "none"}, "notes_on_the_results": {"notes": ["With 2% less and more volume (steps of 0.02 in ln V), and the shape and atoms relaxed, the pressure changes by +0.62 and −0.56 GPa, which is a bulk modulus of 29.6 GPa. Each 1% of volume changes a by 0.28%, b by 0.57% and c by 0.18%, and the angles too.", "The r²SCAN+rVV10 gap changes by −19 meV when squeezed and by −42 meV when stretched. Those make no single slope. The squeezed side alone gives a dE/d ln V of 0.94 eV and the stretched side −2.11, and neither counts as a result.", "The least direct gap changes by −17 meV when squeezed and by −46 meV when stretched. Those make no single slope. The squeezed side alone gives a dE/d ln V of 0.85 eV and the stretched side −2.31, and neither counts as a result."]}, "run_times": {"this_property": ["r²SCAN+rVV10 relaxation in a fixed cell, 9 runs (18 atoms, 96 k-points): from 16 s (1 step) to 35 s (5 steps) on 16 vCPUs (AMD EPYC), summing to 3.1 min.", "r²SCAN+rVV10 single point with band energies, 3 runs (18 atoms, 24 k-points, bands at 43 k-points): 9 to 11 s each on 16 vCPUs (AMD EPYC), summing to 30 s.", "Together these used 58 vCPU-minutes."]}}